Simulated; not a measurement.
{"formula": "CaPtAl4", "space_group": "Cmcm", "property": "relaxed structure and formation energy", "method": {"name": "r²SCAN", "program": "dft", "known_error": "On alloys and other crystals with few anions or none in our tests, it missed measured formation enthalpies by 0.05 eV per atom and volumes by 1.5% on average. Its competing phases and elements may have used any of our builds. Put on one zero, their energies agreed within 0.13 meV per atom in nine of ten, but about one magnetic run in fifty ended in another state."}, "notes": ["A learned potential took the relaxation's first steps, and DFT finished it. No distortion of lower symmetry was looked for, except any that an order of spins or orbitals brings, so the crystal may be unstable against one.", "The values with spin–orbit coupling rest on a further run, with no atom moved. All the others leave it out.", "The hull is built from a list of measured and predicted phases of these elements, in the same method. Most of those were relaxed by a learned potential and then loosely by DFT, which in a few left the potential's cell as it was.", "In our tests the cohesive energies of 22 transition metals missed by 0.4 eV per atom on average, and a compound carries its elements' errors in proportion.", "The states at the Fermi level are averaged over about 0.1 eV.", "A label such as Al1 counts that element's sites, in the structure's order.", "The formation energy is relative to fcc Ca, fcc Pt and fcc Al.", "Our list of phases has no other structure of this formula, so none was compared."], "values": {"formation_energy_eV_per_atom": -0.666, "energy_above_hull_meV_per_atom": 71, "cohesive_energy_eV_per_atom": 4.35, "band_gap_eV": 0.0, "states_at_fermi_level_per_eV_per_atom": 0.28, "unenhanced_sommerfeld_coefficient_mJ_per_K2_per_mol_of_atoms": 0.67, "density_g_per_cm3": 5.08, "volume_Å3_per_atom": 18.71, "magnetic_order": "none", "formation_energy_with_spin_orbit_eV_per_atom": -0.662, "band_gap_with_spin_orbit_eV": 0.0, "states_at_fermi_level_with_spin_orbit_per_eV_per_atom": 0.28, "dimensions_of_bonding": 3, "is_polar": false, "nearest_neighbours_Å": {"Pt–Al": 2.44, "Al–Al": 2.69, "Ca–Al": 3.02}, "neighbours": {"Ca": "13 Al at 3.02 to 3.50 Å and 2 Pt at 3.20 Å", "Pt": "7 Al (1 at 2.44, 2 at 2.51 and 4 at 2.57 Å) and 2 Ca at 3.20 Å", "Al1": "6 Al (4 at 2.91 and 2 at 2.93 Å) and 4 Ca at 3.31 Å", "Al2": "1 Pt at 2.44 Å, 8 Al (4 at 2.91 and 4 at 3.08 Å) and 3 Ca (1 at 3.02 and 2 at 3.50 Å) [distorted cuboctahedron]", "Al3": "3 Pt (1 at 2.51 and 2 at 2.57 Å), 6 Al at 2.69 to 3.08 Å and 3 Ca (2 at 3.10 and 1 at 3.32 Å)"}, "lowest_mixture_of_other_formulas": [{"formula": "Ca2Pt3Al9", "space_group": "Cmcm", "share_of_atoms": 0.778, "formation_energy_eV_per_atom": -0.869}, {"formula": "CaAl2", "space_group": "Fd-3m", "share_of_atoms": 0.167, "formation_energy_eV_per_atom": -0.363, "structure_is_from": "the Materials Project"}, {"formula": "Al", "share_of_atoms": 0.056}], "energy_above_that_mixture_meV_per_atom": 71}, "structure": {"cell": {"a": 4.191, "b": 15.742, "c": 6.807}, "sites": [["Ca", "4c", 0, 0.3778, 0.25], ["Pt", "4c", 0, 0.7244, 0.25], ["Al", "4a", 0, 0, 0], ["Al", "4c", 0, 0.5694, 0.25], ["Al", "8f", 0, 0.1848, 0.0525]], "relaxed_in": "r²SCAN", "before_relaxation": {"source": "a calculated one from the Open Quantum Materials Database", "space_group": "Cmcm", "cell": {"a": 4.227, "b": 15.807, "c": 6.807}, "sites": [["Ca", "4c", 0, 0.3771, 0.25], ["Pt", "4c", 0, 0.7233, 0.25], ["Al", "4a", 0, 0, 0], ["Al", "4c", 0, 0.5676, 0.25], ["Al", "8f", 0, 0.1835, 0.0519]]}}, "notes_on_the_results": {"notes": ["No moments survive from a start with parallel spins."]}, "run_times": {"relaxation_and_ground_state": ["The learned potential PET-MAD, first guess at the structure, which DFT may not use (12 atoms): 17 s on 4 vCPUs (AMD EPYC).", "r²SCAN single point, 4 runs (12 atoms): from 10 s (160 k-points, light settings) to 25 s (384 k-points) on 4 vCPUs (AMD EPYC), summing to 63 s.", "r²SCAN relaxation, 2 runs (12 atoms): 11 s (162 k-points, 5 steps) and 14 s (384 k-points, 4 steps) on 16 vCPUs (AMD EPYC).", "r²SCAN single point with band energies (12 atoms, 240 k-points, bands at 217 k-points): 9 s on 16 vCPUs (AMD EPYC).", "r²SCAN single point with density of states (12 atoms, 135 k-points, 1,080-point k-mesh for the density of states): 8 s on 16 vCPUs (AMD EPYC).", "r²SCAN+SOC single point with density of states (12 atoms, 135 k-points, 1,080-point k-mesh for the density of states): 27 s on 16 vCPUs (AMD EPYC).", "Together these used 24 vCPU-minutes."]}}